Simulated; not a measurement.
{"formula": "Ag2CdSnSeS3", "space_group": "Cm", "property": "band gap", "method": {"name": "HSE06, without phonons or spin–orbit coupling, but for the values that name the coupling", "program": "dft", "known_error": "In our tests on 80 compounds of Cu or Ag, HSE06 missed the measured gap by 0.35 eV on average, and was usually too narrow."}, "notes": ["The change that spin–orbit coupling makes to the gap is from HSE06 made self-consistent with it."], "structure": {"cell": {"a": 8.213, "b": 8.09, "c": 7.253, "beta": 124.15}, "sites": [["Ag", "4b", 0, 0.2294, 0], ["Cd", "2a", 0.4847, 0, 0.4809], ["Sn", "2a", 0.9853, 0, 0.4857], ["Se", "2a", 0.3577, 0, 0.7452], ["S", "2a", 0.8602, 0, 0.718], ["S", "4b", 0.3681, 0.2611, 0.2418]], "relaxed_in": "r²SCAN+rVV10", "starting_structure": "a calculated one from the Open Quantum Materials Database"}, "values": {"band_gap_eV": 1.13, "gap_type": "direct", "valence_top_at": "Γ", "conduction_bottom_at": "Γ", "least_direct_gap_eV": 1.13, "band_gap_with_spin_orbit_eV": 1.12, "least_direct_gap_with_spin_orbit_eV": 1.12}, "ground_state": {"method": "r²SCAN+rVV10", "program": "dft", "energy_above_hull_meV_per_atom": 23, "band_gap_eV": 0.48, "band_gap_with_spin_orbit_eV": 0.48, "magnetic_order": "none"}, "run_times": {"this_property": ["HSE06 single point with band energies (8 atoms, 75 k-points, bands at 1 k-point): 2.1 min on 16 vCPUs (AMD EPYC).", "HSE06 single point (8 atoms, 16 k-points): 24 s on 16 vCPUs (AMD EPYC).", "HSE06+SOC single point (8 atoms, 16 k-points): 2.2 min on 16 vCPUs (Intel Xeon).", "Together these used 77 vCPU-minutes."]}}